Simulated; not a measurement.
{"formula": "CeIrSb", "space_group": "Pnma", "property": "relaxed structure and formation energy", "method": {"name": "r²SCAN", "program": "dft", "known_error": "On compounds other than oxides and halides in our tests, it missed measured formation enthalpies by 0.06 eV per atom and volumes by 1.6% on average."}, "notes": ["A learned potential took the relaxation's first steps, and DFT finished it. No distortion of lower symmetry was looked for, except any that an order of spins or orbitals brings, so the crystal may be unstable against one.", "The values with spin–orbit coupling rest on a further run, with no atom moved and the spins started along c. All the others leave it out.", "The hull is built from a list of measured and predicted phases of these elements, in the same method. Most of those were relaxed by a learned potential and then loosely by DFT, which in a few left the potential's cell as it was.", "In our tests the cohesive energies of 22 transition metals missed by 0.4 eV per atom on average, and a compound carries its elements' errors in proportion.", "The states at the Fermi level are averaged over about 0.1 eV.", "The formation energy is relative to fcc Ce, fcc Ir and rhombohedral Sb.", "r²SCAN leaves the 4f electron of trivalent Ce at the Fermi level, which can make an insulator a metal. A partly filled 4f shell has several states in r²SCAN, and a calculation can end in one that is up to 0.1 eV per atom above the lowest.", "r²SCAN can give a metal moments that are too large, or that the real one lacks, and can choose the wrong order.", "The moment on Ce is the spin alone, without the orbital moment, which opposes the spin and is usually larger."], "values": {"formation_energy_eV_per_atom": -0.992, "energy_above_hull_meV_per_atom": 0, "cohesive_energy_eV_per_atom": 5.54, "band_gap_eV": 0.0, "states_at_fermi_level_per_eV_per_atom": 1.06, "unenhanced_sommerfeld_coefficient_mJ_per_K2_per_mol_of_atoms": 2.49, "density_g_per_cm3": 11.22, "volume_Å3_per_atom": 22.41, "magnetic_order": "antiferromagnetic", "kind_of_order_is_decided_in_this_method": true, "net_moment_μB_per_formula_unit": 0.0, "formation_energy_with_spin_orbit_eV_per_atom": -0.983, "band_gap_with_spin_orbit_eV": 0.0, "states_at_fermi_level_with_spin_orbit_per_eV_per_atom": 1.12, "dimensions_of_bonding": 3, "is_polar": false, "nearest_neighbours_Å": {"Ir–Sb": 2.69, "Ce–Ir": 3.01}, "neighbours": {"Ce": "6 Ir at 3.01 to 3.52 Å, 6 Sb (2 at 3.20, 1 at 3.33 and 3 at 3.35 Å) and 4 Ce (2 at 3.80 and 2 at 3.84 Å)", "Ir": "4 Sb (2 at 2.69, 1 at 2.71 and 1 at 2.85 Å) and 6 Ce at 3.01 to 3.52 Å", "Sb": "4 Ir (2 at 2.69, 1 at 2.71 and 1 at 2.85 Å) and 6 Ce (2 at 3.20, 1 at 3.33 and 3 at 3.35 Å)"}, "shortest_distances_of_other_pairs_Å": {"Sb–Sb": 3.74}, "lowest_mixture_of_other_formulas": [{"formula": "CeSb", "space_group": "Fm-3m", "share_of_atoms": 0.37, "formation_energy_eV_per_atom": -1.414, "structure_is_from": "the Materials Project"}, {"formula": "Ce2Ir3Sb4", "space_group": "Pnma", "share_of_atoms": 0.333, "formation_energy_eV_per_atom": -0.811, "structure_is_from": "the Materials Project"}, {"formula": "CeIr3", "space_group": "P6_3/mmc", "share_of_atoms": 0.296, "formation_energy_eV_per_atom": -0.659, "structure_is_from": "the Materials Project"}], "energy_above_that_mixture_meV_per_atom": -3}, "structure": {"cell": {"a": 7.389, "b": 4.598, "c": 7.914}, "sites": [["Ce", "4c", 0.0147, 0.25, 0.1942], ["Ir", "4c", 0.2897, 0.25, 0.9132], ["Sb", "4c", 0.1758, 0.25, 0.5875]], "relaxed_in": "r²SCAN", "before_relaxation": {"source": "a calculated one from the Materials Project", "space_group": "Pnma", "cell": {"a": 7.386, "b": 4.604, "c": 7.909}, "sites": [["Ce", "4c", 0.0148, 0.25, 0.1944], ["Ir", "4c", 0.2895, 0.25, 0.9136], ["Sb", "4c", 0.1759, 0.25, 0.5874]]}}, "measured": ["Measurements find no magnetic order, down to 5 K, by antimony NMR, on a powder (Kawasaki et al., arXiv:cond-mat/0701582, 2007)."], "notes_on_the_results": {"notes": ["Learned potentials relaxed some other structures of this formula and put them higher, and DFT didn't calculate them. The nearest is in space group I4_1md, and is estimated to lie about 80 meV per atom higher.", "The relaxed crystal is itself among the listed phases, one from the Materials Project, and the Materials Project or the COD lists a sample in its space group."]}, "run_times": {"relaxation_and_ground_state": ["r²SCAN single point, 2 runs (12 atoms): 62 s (168 k-points, light settings) and 2.2 min (54 k-points, spin-polarised) on 4 vCPUs (AMD EPYC).", "r²SCAN single point, 18 runs (spin-polarised): from 59 s (12 atoms, 168 k-points, light settings) to 9.4 min (24 atoms, 180 k-points) on 16 vCPUs (AMD EPYC), summing to 57 min.", "r²SCAN relaxation (12 atoms, 144 k-points, spin-polarised, 8 steps): 3.6 min on 16 vCPUs (AMD EPYC).", "r²SCAN single point with band energies (24 atoms, 180 k-points, bands at 250 k-points, spin-polarised): 16 min on 16 vCPUs (AMD EPYC).", "r²SCAN single point with density of states (24 atoms, 48 k-points, 384-point k-mesh for the density of states, spin-polarised): 4.3 min on 16 vCPUs (AMD EPYC).", "r²SCAN+SOC single point with density of states (24 atoms, 48 k-points, 384-point k-mesh for the density of states): 87 min on 16 vCPUs (AMD EPYC).", "Together these used 45 vCPU-hours."]}}